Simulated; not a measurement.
{"formula": "C9H13NO3S2", "space_group": "Pmn2_1", "property": "band gap", "method": {"name": "HSE06, without phonons or spin–orbit coupling, but for the values that name the coupling", "program": "dft", "known_error": "In our tests on crystals of molecules or rare-gas atoms, HSE06's gap was 2 to 4.6 eV narrower than our G₀W₀'s and 3.8 narrower than one measured band gap, though 0.3 above one edge of absorption."}, "notes": ["Coordinates of k are in the reciprocal axes of the conventional cell."], "values": {"band_gap_eV": 4.55, "gap_type": "direct", "valence_top_at": "zone-boundary point k = (0, 0.5, 0)", "conduction_bottom_at": "zone-boundary point k = (0, 0.5, 0)", "least_direct_gap_eV": 4.55, "band_gap_with_spin_orbit_eV": 4.55}, "structure": {"cell": {"a": 8.968, "b": 5.531, "c": 10.349}, "sites": [["C", "2a", 0, 0.0573, 0], ["C", "2a", 0, 0.3438, 0.2202], ["C", "2a", 0, 0.7562, 0.3026], ["C", "4b", 0.134, 0.1328, 0.0547], ["C", "4b", 0.1349, 0.2769, 0.1646], ["C", "4b", 0.1347, 0.4453, 0.4222], ["H", "2a", 0, 0.8601, 0.392], ["H", "4b", 0.1006, 0.7909, 0.247], ["H", "4b", 0.1185, 0.5432, 0.5121], ["H", "4b", 0.1405, 0.2525, 0.4415], ["H", "4b", 0.2341, 0.5095, 0.3731], ["H", "4b", 0.2408, 0.33, 0.2058], ["H", "4b", 0.2394, 0.0749, 0.0144], ["O", "2a", 0, 0.9449, 0.602], ["O", "4b", 0.136, 0.2518, 0.7255], ["N", "2a", 0, 0.4936, 0.3401], ["S", "2a", 0, 0.1103, 0.7125], ["S", "2a", 0, 0.8545, 0.8677]], "relaxed_in": "r²SCAN+rVV10", "starting_structure": "a measured one from the Crystallography Open Database"}, "ground_state": {"method": "r²SCAN+rVV10", "program": "dft", "energy_above_hull_meV_per_atom": 193, "band_gap_eV": 3.56, "magnetic_order": "none"}, "notes_on_the_results": {"notes": ["Spin–orbit coupling doesn't change the gap in r²SCAN on this structure, and so is taken not to change HSE06's."]}, "run_times": {"this_property": ["HSE06 single point with band energies (56 atoms, 18 k-points, bands at 6 k-points): 39 s on 16 vCPUs (AMD EPYC).", "r²SCAN single point (56 atoms, 24 k-points): 23 s on 4 vCPUs (AMD EPYC).", "r²SCAN single point (56 atoms, 90 k-points): 18 s on 16 vCPUs (AMD EPYC).", "r²SCAN single point with band energies, 2 runs (56 atoms, 24 k-points): 11 s (bands at 4 k-points) and 27 s (bands at 59 k-points) on 16 vCPUs (AMD EPYC).", "r²SCAN+SOC single point with band energies (56 atoms, 24 k-points, with a search for the band edges over many further k-points): 2.1 min on 16 vCPUs (AMD EPYC).", "Together these used 61 vCPU-minutes.", "Of these, the runs added for a study of the band edges with spin–orbit coupling (methods run: r²SCAN, r²SCAN+SOC) used 51 vCPU-minutes.", "A calculation may also rest on runs that weren't added for it."]}}